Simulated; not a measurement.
{"formula": "In2SnMoO8", "space_group": "Cmmm", "property": "dielectric response", "method": {"name": "r²SCAN perturbation theory, at 0 K", "program": "dft", "known_error": "In our tests against measurements, in r²SCAN, electronic permittivities over 5, in transition metals' compounds, were typically 16% too high (12 crystals)."}, "notes": ["In our tests on crystals that have gaps under 1.5 eV and no Pb or Bi, the electronic permittivity was up to 40% off.", "The indices and the reflectance, at normal incidence, hold well below the gap and above the vibrations, and the polarisability is by Clausius and Mossotti's relation. A single permittivity is a mean over directions, and the single index and the reflectance follow from the mean electronic permittivity. The principal indices are listed lowest first, and the birefringence is their spread.", "Tensors have x along a and y in the plane of a and b, and a Born tensor is that of the atom at its site's listed position, with a row for each direction of the field. An element's sites are numbered in the structure's order.", "The listed frequencies are harmonic, at Γ and transverse, with each degenerate set given once, and a negative one is imaginary. Stability away from Γ wasn't calculated.", "The values leave out spin–orbit coupling.", "The remaining notes are on the crystal's structure and ground state.", "The gap in r²SCAN is typically 20 to 30% too narrow, by our tests."], "values": {"static_permittivity": null, "electronic_permittivity": 5.36, "ionic_permittivity": null, "refractive_index": 2.32, "principal_refractive_indices": [2.116, 2.362, 2.456], "birefringence": 0.34, "reflectance_below_the_gap": 0.157, "electronic_polarisability_Å3_per_formula_unit": 20.9, "static_permittivity_tensor": null, "electronic_permittivity_tensor": [[5.58, 0, 0], [0, 4.48, 0], [0, 0, 6.03]], "born_charges_e": [{"site": "In", "mean": 4.02, "tensor": [[4.34, 0, 0], [0, 4.21, 0], [0, 0, 3.51]]}, {"site": "Sn", "mean": 4.25, "tensor": [[3.8, 0, 0], [0, 2.13, 0], [0, 0, 6.81]]}, {"site": "Mo", "mean": 8.11, "tensor": [[8.54, 0, 0], [0, 6.82, 0], [0, 0, 8.97]]}, {"site": "O1", "mean": -2.19, "tensor": [[-2.75, 0, 0], [0, -1.22, 0], [0, 0, -2.6]]}, {"site": "O2", "mean": -2.68, "tensor": [[-5.2, 0, 0], [0, -1.25, 0], [0, 0, -1.58]]}, {"site": "O3", "mean": -2.67, "tensor": [[-1.28, 0, 0], [0, -3.11, -1.07], [0, -1.04, -3.61]]}], "infrared_active_frequencies_cm-1": [-58, 98, 177, 200, 202, 213, 278, 283, 327, 341, 381, 487, 501, 512, 530, 636, 660], "permittivity_that_each_adds": null, "other_optical_frequencies_cm-1": [108, 115, 126, 244, 262, 290, 298, 342, 397, 438, 523, 524, 532, 604, 721, 803], "highest_polar_longitudinal_frequency_cm-1": 799}, "structure": {"cell": {"a": 6.675, "b": 6.934, "c": 6.384}, "sites": [["In", "4k", 0, 0, 0.2518], ["Sn", "2b", 0.5, 0, 0], ["Mo", "2c", 0.5, 0, 0.5], ["O", "4g", 0.2047, 0, 0], ["O", "4h", 0.2141, 0, 0.5], ["O", "8n", 0, 0.317, 0.2717]], "relaxed_in": "r²SCAN", "starting_structure": "a calculated one from the Alexandria database"}, "ground_state": {"method": "r²SCAN", "program": "dft", "energy_above_hull_meV_per_atom": 84, "magnetic_order": "none"}, "notes_on_the_results": {"notes": ["The static permittivity is too unsure to count as a result. A vibration at Γ is imaginary, at 58i cm⁻¹, so in r²SCAN the crystal would distort, unless zero-point motion or heat holds it. The ions' response holds only at a minimum. Moving the atoms along the vibration at 58i cm⁻¹ would lower the space group to Amm2. From the electrons and the real vibrations alone, the static permittivity would be 24.6 along a, 19.3 along b and 49.4 along c, with a mean of 31.1. That leaves out a polar vibration that came out imaginary or at zero, so a real crystal's value may be far higher for a field along that vibration's dipole.", "The lowest optical vibration's kinetic energy is 63% Sn and 27% Mo, and the highest one's 100% O.", "The structure's symmetry forbids piezoelectricity."]}, "run_times": {"this_property": ["r²SCAN DFPT Γ-point phonons, permittivity and Born charges with their ground state (12 atoms, 96 k-points, further k-points of its own for the field's response): 55 s on 16 vCPUs (Intel Xeon)."]}}